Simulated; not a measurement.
{"formula": "Hf3Nb2B6", "space_group": "Cmmm", "property": "relaxed structure and formation energy", "method": {"name": "r²SCAN", "program": "dft", "known_error": "On alloys and other crystals with few anions or none in our tests, it missed measured formation enthalpies by 0.05 eV per atom and volumes by 1.5% on average. Its competing phases and elements may have used any of our builds. Put on one zero, their energies agreed within 0.13 meV per atom in nine of ten, but about one magnetic run in fifty ended in another state."}, "notes": ["A learned potential took the relaxation's first steps, and DFT finished it. No distortion of lower symmetry was looked for, except any that an order of spins or orbitals brings, so the crystal may be unstable against one.", "The values with spin–orbit coupling rest on a further run, with no atom moved. All the others leave it out.", "The hull is built from a list of measured and predicted phases of these elements, in the same method. Most of those were relaxed by a learned potential and then loosely by DFT, which in a few left the potential's cell as it was.", "In our tests the cohesive energies of 22 transition metals missed by 0.4 eV per atom on average, and a compound carries its elements' errors in proportion.", "The states at the Fermi level are averaged over about 0.1 eV.", "A label such as Hf1 counts that element's sites, in the structure's order.", "The formation energy is relative to hcp Hf, bcc Nb and α-rhombohedral B."], "structure": {"cell": {"a": 3.167, "b": 23.418, "c": 3.415}, "sites": [["Hf", "2a", 0, 0, 0], ["Hf", "4j", 0, 0.1927, 0.5], ["Nb", "4i", 0, 0.3883, 0], ["B", "4i", 0, 0.2708, 0], ["B", "4j", 0, 0.0806, 0.5], ["B", "4j", 0, 0.4605, 0.5]], "relaxed_in": "r²SCAN", "before_relaxation": {"source": "a calculated one, made by putting other elements into a structure from the Materials Project or the Crystallography Open Database and relaxing it with the learned potential PET-OMat", "space_group": "Cmmm", "cell": {"a": 3.185, "b": 23.404, "c": 3.419}, "sites": [["Hf", "2a", 0, 0, 0], ["Hf", "4j", 0, 0.1928, 0.5], ["Nb", "4i", 0, 0.3885, 0], ["B", "4i", 0, 0.2708, 0], ["B", "4j", 0, 0.0807, 0.5], ["B", "4j", 0, 0.4606, 0.5]]}}, "values": {"formation_energy_eV_per_atom": -0.888, "energy_above_hull_meV_per_atom": 9, "cohesive_energy_eV_per_atom": 7.17, "band_gap_eV": 0.0, "states_at_fermi_level_per_eV_per_atom": 0.25, "unenhanced_sommerfeld_coefficient_mJ_per_K2_per_mol_of_atoms": 0.58, "density_g_per_cm3": 10.31, "volume_Å3_per_atom": 11.51, "magnetic_order": "none", "formation_energy_with_spin_orbit_eV_per_atom": -0.89, "band_gap_with_spin_orbit_eV": 0.0, "states_at_fermi_level_with_spin_orbit_per_eV_per_atom": 0.25, "dimensions_of_bonding": 3, "is_polar": false, "nearest_neighbours_Å": {"B–B": 1.85, "Nb–B": 2.4, "Hf–B": 2.48}, "neighbours": {"Hf1": "12 B (8 at 2.51 and 4 at 2.55 Å), 4 Nb at 3.06 Å and 4 Hf (2 at 3.17 and 2 at 3.41 Å)", "Hf2": "7 B (4 at 2.48, 2 at 2.50 and 1 at 2.62 Å), 4 Nb at 3.00 Å and 6 Hf (2 at 3.12, 2 at 3.17 and 2 at 3.41 Å)", "Nb": "7 B (2 at 2.40, 4 at 2.44 and 1 at 2.75 Å), 6 Hf (4 at 3.00 and 2 at 3.06 Å) and 4 Nb (2 at 3.17 and 2 at 3.41 Å)", "B1": "2 B at 1.86 Å (117° apart), 6 Hf (4 at 2.48 and 2 at 2.50 Å) and 1 Nb at 2.75 Å", "B2": "2 B at 1.85 Å (117° apart), 4 Nb at 2.44 Å and 3 Hf (2 at 2.55 and 1 at 2.62 Å)", "B3": "3 B at 1.85 Å, 2 Nb at 2.40 Å and 4 Hf at 2.51 Å"}, "lowest_mixture_of_other_formulas": [{"formula": "HfB2", "space_group": "P6/mmm", "share_of_atoms": 0.636, "formation_energy_eV_per_atom": -1.07, "structure_is_from": "the Materials Project"}, {"formula": "Nb3B2", "space_group": "P4/mbm", "share_of_atoms": 0.303, "formation_energy_eV_per_atom": -0.713, "structure_is_from": "the Materials Project"}, {"formula": "Hf", "share_of_atoms": 0.061}], "energy_above_that_mixture_meV_per_atom": 9}, "notes_on_the_results": {"notes": ["Another structure of this formula, one built by analogy with a form of Ti₃Nb₂B₆, in space group Cmmm too, lies 4 meV per atom below the crystal, which counts as a tie, and has nearly the same volume.", "No lower state came from starting with parallel or opposed spins."]}, "run_times": {"relaxation_and_ground_state": ["The learned potential PET-MAD, first guess at the structure, which DFT may not use (11 atoms): 10 s on 4 vCPUs (Intel Xeon).", "r²SCAN single point, 14 runs: from 7 s (11 atoms, 400 k-points, light settings) to 53 s (22 atoms, 240 k-points, spin-polarised, light settings) on 4 vCPUs, summing to 6.6 min.", "r²SCAN relaxation (11 atoms, 432 k-points, 5 steps): 40 s on 4 vCPUs (Intel Xeon Platinum 8488C).", "r²SCAN relaxation (11 atoms, 880 k-points, 4 steps): 4 s on one H100 GPU.", "r²SCAN single point with band energies (11 atoms, 480 k-points, bands at 424 k-points): 37 s on 4 vCPUs (AMD EPYC).", "r²SCAN single point with density of states (11 atoms, 180 k-points, 1,440-point k-mesh for the density of states): 12 s on 4 vCPUs (AMD EPYC).", "r²SCAN+SOC single point with density of states (11 atoms, 180 k-points, 1,440-point k-mesh for the density of states): 62 s on 4 vCPUs (AMD EPYC).", "Together these used 37 vCPU-minutes and 4 s of an H100."]}}